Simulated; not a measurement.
{"step": "Al(CH3)3* → Al(CH3)2* + CH3*", "covered_by": "Al*, 12 in the cell, or 12.8 a nm²", "face": "NiAl(110)", "about": "Part of a network of reactions for the thermal atomic layer deposition of NiAl on itself. The slab was cut from the crystal at rev-vdW-DF2's lattice (a = 2.881 Å), and is 6.2 Å thick, with its lowest 50% of atoms held and Al and Ni outermost. In rev-vdW-DF2 it had the lowest surface energy of 8 endings of 5 low-index faces that aren't polar, each in its smallest cell, at chemical potentials midway between those of the film's equilibria with its two neighbouring solids. In rev-vdW-DF2's tests of this slab with Cl, CO and an adatom, a finer k-mesh than the energies' moved an energy of adsorption by up to 0.02 eV (1.2%), a wider cell (where the site was the same) by 0.01 eV (1.1%), and more held layers by 0.04 eV (2.9%), where the percentages are of those energies' mean size.", "method": "Plane-wave PAW DFT in our DFT code. rev-vdW-DF2 made the structures and vibrations, from starts that learned potentials proposed, and r²SCAN+rVV10, optB88-vdW and RPBE are single points on those structures. optB88-vdW is close kin to rev-vdW-DF2, so their agreement shows little. RPBE has no dispersion, so it binds large fragments too weakly, to the slab and to each other. A star marks what is adsorbed. Energies are electronic, with no zero-point energy unless they say so. PET-MAD ran with D3 dispersion. The slab is Al32Ni32, with its lowest 32 atoms held, in a cell of 0.94 nm² by 25 Å, with a dipole correction. Its k-mesh is 2×2 shifted for structures and 3×3 for energies, which are extrapolated from a Gaussian smearing of 0.2 eV. Each energy had a search for lower electronic states. rev-vdW-DF2's also tested for a magnet, and the other methods have spin only where it found one. In a bond or a structure the slab's atoms are marked (s) and the layer's (l), and z is from the slab's highest atom under the layer alone. Atoms count as bonded within 1.22 times the sum of their covalent radii plus 0.1 Å, and hollows of different stacking aren't told apart. Wavenumbers are with the slab held still, so by the reduced mass the stretch of a bond to one of its atoms is too low, by up to about half where that atom is much the lighter. The layer is held still too, so the stretch of a heavy atom's bond to one of its light atoms can be several times too low. The layer serves as the surface. Its atoms stay near their places in the lowest arrangement found in which all touch the slab, and none of the slab's moves by over about 1.8 Å. Each energy is taken against that layer alone. Whatever the equation names is added to the whole layer. Whether such a layer would form, or last at a process's temperature, isn't tested here. Each reactant and product is at its lowest found, in a cell of its own with the whole layer.", "the_layer_alone_in_rev-vdW-DF2": {"copies_by_their_bonds": {"Al to 2 Al and 2 Ni": 8, "Al to 2 Al": 4}, "contacts_of_bonding_length_between_copies": {"Al–Al": 24}}, "search": "The learned potential PET-MAD began 18 scans and 40 guesses with the bonds half made, and refined the lowest. DFT tried 2 of its lowest paths, and a lower one may exist. Moves between sites are taken to be faster than the step.", "known_errors": ["Against 15 barriers of small molecules on Ru, Rh, Ir and NiAl, derived from measurements (three are those of functionals that match molecular beams, one of them RPBE), the mean absolute error was 0.41 eV (46% of the mean size) in rev-vdW-DF2, 0.50 (55%) in r²SCAN+rVV10, 0.35 (39%) in optB88-vdW and 0.16 (18%) in RPBE. On average rev-vdW-DF2 put the 7 from the gas 0.56 eV (77%) too low, the 5 splittings on the surface 0.29 eV (31%) too low and the 3 recombinations 0.28 eV (22%) too high. In rev-vdW-DF2, 29 differences between them of over 0.2 eV (0.87 on average) were 58% off, and 86% had the right sign. So rev-vdW-DF2 missed our pass mark (0.2 eV and 25%, with differences under 50% off and 85% right in sign). RPBE met it. Trends between faces are barely tested. No measured case had a halogen, a precursor or a large ligand, or was on Mo or a silicide.", "In all 26 whole reactions that were checked against tabulated enthalpies (of metal halides, carbonyls and RuO₄), all four methods put the way from the gaseous precursor to the film too far uphill, by a mean 1.6 to 1.9 eV a molecule (47% to 57% of the mean size). Their spread doesn't show this error, and how it's shared among the steps is unknown.", "That check is of clean faces. Among spectators only two values were checked, water's binding among O on Ru and CO's barrier to burning among O on Rh (with 0.44 of a layer, against the measured 0.5), and the mean absolute error was 0.18 eV (20% of the mean size) in rev-vdW-DF2, 0.33 (37%) in r²SCAN+rVV10, 0.18 (21%) in optB88-vdW and 0.27 (30%) in RPBE. These are too few for a pass.", "A lower arrangement may exist. A fragment that is no step's reactant has seldom had such a start.", "Of 161 random states and tops on covered faces, a search twice as long from another seed found one lower by over 0.1 eV for 29 (18%), by 1.12 eV at most, and only a higher one for 25. It found one for 1 of the 2 that had none.", "In 14 random cases with no spin in the narrower cells, VASP's r²SCAN+rVV10 gave the saddles' heights over their two ends within 0.008 eV of this program's on average (1.0% of their mean size), and 0.04 eV at worst."], "outcome": "On the lowest proposed path DFT found no saddle, and its start relaxed straight to the products. The top is no stationary point: DFT relaxed it with its reacting coordinates held where PET-MAD's path was highest, and with springs on any other bond within the adsorbate that was about to part.", "top_above_the_free_molecule_eV": {"covered": {"rev-vdW-DF2": -1.03, "r²SCAN+rVV10": -1.12, "optB88-vdW": -1.09, "RPBE": -0.33, "range": "0.79 eV, 89% of their mean size (0.09 eV without RPBE)", "signs": "agree"}, "clean": {"rev-vdW-DF2": -0.78, "r²SCAN+rVV10": -1.02, "optB88-vdW": -0.73, "RPBE": 0.24}}, "top_above_the_products_eV": {"covered": {"rev-vdW-DF2": 0.1, "r²SCAN+rVV10": 0.0, "optB88-vdW": 0.11, "RPBE": 0.24, "range": "0.24 eV, 213% of their mean size (0.11 eV without RPBE)"}, "clean": {"rev-vdW-DF2": 0.24, "r²SCAN+rVV10": 0.33, "optB88-vdW": 0.2, "RPBE": 0.27}}, "rates": {"about": "By transition-state theory, at kT/h over the highest in free energy of the top and the two sides, with no tunnelling, diffusion or count of equivalent paths. Where two fragments meet, a constant is per site, and is to be multiplied by both coverages. The adsorbate's atoms vibrate harmonically on a rigid slab, with imaginary modes and those under 50 cm⁻¹ raised to that, which understates the entropy of what is loosely bound. They leave out the layer's own vibrations and the entropy of its arrangements. The reactants apart have no energy here, so no rise to them is counted.", "°C": [200, 300, 400], "backward": {"rev-vdW-DF2_zero_point_change_to_the_top_eV": 0.01, "rev-vdW-DF2_prefactor_over_the_top_at_300_°C_per_s": "1.2e+11", "log10_rate_constant_per_s": {"rev-vdW-DF2": [9.9, 10.1, 10.2], "r²SCAN+rVV10": [10.9, 11.0, 11.0], "optB88-vdW": [9.8, 10.0, 10.1], "RPBE": [8.4, 8.9, 9.2], "range": [2.5, 2.1, 1.8], "range_without_RPBE": [1.1, 1.0, 0.9]}}}, "in_rev-vdW-DF2": {"apart": {"Al(CH3)2*": "Al to 2 Al", "CH3*": "C to 1 Al"}, "along_the_path": {"top": {"eV_against_the_top_on_the_structures_mesh": 0.0, "parting_Al1–C6_Å": 2.49, "bonded": "Al to 2 Al; C to 1 Al"}, "after": {"eV_against_the_top_on_the_structures_mesh": -0.17, "parting_Al1–C6_Å": 3.82, "bonded": "Al to 2 Al; C to 1 Al"}}, "at_the_top": {"bonds_to_the_slab_Å": {"Al1–Al(l)": [2.72, 2.78], "C6–Al(l)": [2.05]}, "own_bonds_Å": {"Al1–C2": 1.98, "Al1–C6": 2.49, "Al1–C10": 1.97}, "bader_charge_e": -0.33, "bader_charges_e": {"Al1": 1.93, "C2": -0.71, "C6": -0.83, "C10": -0.71}, "work_function_eV": {"the_layer_alone": 4.4, "with_it": 4.25}, "wavenumbers_cm-1": "35 61 75 98 117 127 138 149 153 174 193 218 419 548 557 579 603 633 668 670 698 1163 1168 1191 1379 1391 1393 1396 1397 1409 2911 2914 2922 2958 2986 2995 2996 3008 3021", "structure_Å": "Al1 0.00 0.00 4.63; C2 -1.65 0.55 5.56; H3 -2.50 -0.13 5.39; H4 -1.48 0.61 6.65; H5 -1.97 1.55 5.22; C6 0.15 -2.39 5.32; H7 -0.36 -1.74 6.05; H8 1.19 -2.53 5.66; H9 -0.38 -3.35 5.43; C10 1.75 0.46 5.40; H11 2.60 0.00 4.88; H12 1.90 1.55 5.38; H13 1.78 0.14 6.46; Al(l) 0.10 -2.42 3.27; Al(l) -0.58 -0.15 1.97"}}, "notes": ["Al(CH3)3* has no energy on this layer, as no state was found in which both stay whole."], "doubts": ["Some of these results are doubtful; see the notes after them."], "notes_on_the_results": {"doubts": ["In rev-vdW-DF2 1 of 5 starts of Al(CH3)2* didn't stay as they were. The lowest of those became Al(CH3)* + CH3*, 0.05 eV below the given state, which may be short-lived.", "CH3* moves an atom of the slab or the layer by 0.93 Å, so it doesn't simply lie on the face as that was cut.", "Another path has a saddle in rev-vdW-DF2, at +0.12 eV from this top."]}, "run_times": ["a search for a fragment's layers with the learned potential PET-MAD (84 atoms): 852 s on 16 vCPUs (AMD EPYC).", "anneals by molecular dynamics, and relaxations with a learned potential, and not DFT (76 atoms): 113 s on one shared H100.", "relaxations with a learned potential, and not DFT (76 atoms): 1 s on one shared H100.", "rev-vdW-DF2 relaxation of a slab in our DFT code, 5 runs (76 atoms): 21 to 61 s each on 16 vCPUs (AMD EPYC).", "rev-vdW-DF2 single point on a slab in our DFT code, with a search for lower electronic states, 4 runs (76 to 89 atoms): 26 to 409 s each on 16 vCPUs (AMD EPYC, Intel Xeon).", "a search for a fragment's poses with the learned potential PET-MAD (89 atoms): 897 s on 16 vCPUs (Intel Xeon).", "a search for a step's saddles with the learned potential PET-MAD (89 atoms): 685 s on 16 vCPUs (AMD EPYC).", "rev-vdW-DF2 search for a saddle and its ends in our DFT code, with the learned potential PET-MAD choosing the steps (89 atoms): 545 s on 16 vCPUs (AMD EPYC).", "r²SCAN+rVV10 single point on a slab in our DFT code, with a search for lower electronic states, 2 runs (76 to 89 atoms): 89 to 98 s each on 16 vCPUs (AMD EPYC).", "optB88-vdW single point on a slab in our DFT code, with a search for lower electronic states, 2 runs (76 to 89 atoms): 38 to 43 s each on 16 vCPUs (AMD EPYC, Intel Xeon).", "RPBE single point on a slab in our DFT code, with a search for lower electronic states, 2 runs (76 to 89 atoms): 23 to 39 s each on 16 vCPUs (AMD EPYC, Intel Xeon).", "rev-vdW-DF2 force constants of an adsorbate by finite differences in our DFT code, 3 runs (89 atoms): 356 to 1,059 s each on 16 vCPUs (Intel Xeon)."]}